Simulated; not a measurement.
{"formula": "Mo3Se4", "space_group": "R-3", "property": "Bader charges", "method": {"name": "r²SCAN, with Bader's analysis of the density", "program": "our DFT code", "known_error": "In our tests on over 100 crystals, our DFT code's and VASP's mean charges of an element differed by 0.01 e in the median, and by about 0.3 e at most, in perchlorates, where our DFT code's match a calculation with all the electrons."}, "notes": ["Sites are numbered by element in the order of the structure's list, and are given only where an element's atoms differ by 0.05 e or more.", "A Bader charge is not an oxidation state: in a salt it's usually smaller, and in an alloy it also counts how the atoms share the space.", "Our own script averages the atoms' charges, and gives any maximum of the density on a bond between two like atoms of a non-metal or metalloid to those atoms.", "Electrons between the atoms, as in an electride, count as an atom's unless the density has a maximum there."], "caution": "The crystal's structure or ground state is in some doubt; see the notes after the results.", "values": {"mean_charges_e": {"Mo": 0.88, "Se": -0.66}, "charges_of_unlike_sites_e": {"Se1": -0.56, "Se2": -0.69}, "mean_basin_volumes_Å3": {"Mo": 14.0, "Se": 28.3}}, "structure": {"cell": {"a": 9.735, "c": 11.356}, "sites": [["Mo", "18f", 0.0149, 0.164, 0.3994], ["Se", "6c", 0, 0, 0.2206], ["Se", "18f", 0.0118, 0.3753, 0.2501]], "relaxed_in": "r²SCAN", "starting_structure": "a measured one from the Crystallography Open Database"}, "ground_state": {"method": "r²SCAN", "program": "our DFT code", "energy_above_hull_meV_per_atom": 38, "magnetic_order": "none"}, "notes_on_the_results": {"notes": ["The remaining notes are on the crystal's structure and ground state.", "Its volume ends 5% larger than in the measured structure from which it began, which is beyond the usual error."]}, "run_times": {"this_property": ["Our DFT code, r²SCAN single point with Bader charges (14 atoms, 275 k-points): 10 s on 16 vCPUs (AMD EPYC)."]}}